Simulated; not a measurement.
{"material": "amorphous SiO₂/largely crystalline HfO₂ with an oxide layer of 50% Ge and 50% Ti", "family": "dipole layers between amorphous silica and largely crystalline hafnia", "design": {"dopant": "Ge", "codopant": "Ti", "share": 50}, "added_cations_1e14_per_cm2": {"Ge": 3.63, "Ti": 3.63}, "method": "Learned potentials made this structure. NEP89 quenched the two films, and PET-MAD relaxed them, and then, with every mass set to 25 u, melted the middle of the stack at 5000 K, held it at 3200 K for 4.5 ps, cooled it to 1400 K in 9 ps and then to 100 K, and relaxed it. r²SCAN at 500 eV (PAW, Γ point, dipole correction) then relaxed it for up to 12 steps, towards 0.12 eV/Å. Atoms tagged 0 stayed where the potentials put them, and those tagged 2 moved as one body. The undoped stacks' and crystalline oxides' values were calculated beforehand in the DFT code, with the same PAW files. A threshold shift is the vacuum step of a blank, which is the same stack with a layer of HfO₂, less this stack's.", "check_against_measurements": "This method missed its check: for six elements, differences between mean shifts were 0.32 V off, where 0.25 was allowed and predicting no change gives 0.44. That supports a large change's direction, and not its size. The other quantities are unchecked. No measured shift was compared for Ge. Measured with Ti alone, in other stacks: about +0.25 V for 1 nm of its oxide (Maeng et al., Applied Physics Letters 96, 082905, 2010).", "limits": "There is no silicon channel, gate metal or fixed charge, and the layer was put at the interface by hand. The potentials have no explicit long-range electrostatics. PET-MAD's energies favour large dipoles more than r²SCAN's do, so it probably exaggerates differences between layers. The slab's free faces can set its gap. The melt's height is fixed by an assumed volume for each oxide, which the added thickness mostly repeats.", "note": "This is one small glass. Its step scatters from glass to glass by 0.6 to 1.2 V, depending on the layer, so only the mean of many is a prediction. A state's shares are as the DFT code divides it among the atoms, and another division would give other shares.", "zero_of_the_shifts": "The blank only adds HfO₂ to HfO₂, which should shift nothing, yet its vacuum step lies 0.26 ± 0.05 V from that of the stack with no layer, for an unknown cause. So the zero of these shifts is unsure by about that much, and those from the blank were mostly more negative than the measured ones. This layer's mean shift is negative from the blank and positive from the stack with no layer, so the calculation doesn't show which way it moves a threshold.", "threshold_shift_of_all_cells_V": {"mean": -0.12, "standard_error": 0.07, "cells": 124, "mean_from_the_stack_with_no_layer": 0.134}, "r2SCAN": {"vacuum_step_hafnia_less_silica_eV": -1.525, "slab_gap_eV": 3.099, "highest_filled_state_shares": {"O": 0.93, "Si": 0.07, "Hf": 0.0, "Ge": 0.0, "Ti": 0.0}, "lowest_empty_state_shares": {"O": 0.2, "Si": 0.01, "Hf": 0.03, "Ge": 0.0, "Ti": 0.76}, "threshold_shift_V": 0.423, "largest_force_left_eV_per_angstrom": 0.11, "dopants": {"Ge": {"effective_coordination_number": 4.21, "oxygen_bond_angstrom": 1.773, "share_of_its_oxygens_on_Si": 0.2, "share_of_its_oxygens_on_Hf": 0.6}, "Ti": {"effective_coordination_number": 4.11, "oxygen_bond_angstrom": 1.845, "share_of_its_oxygens_on_Si": 0.5, "share_of_its_oxygens_on_Hf": 0.36}}, "Si_O_Si_bridges": 40, "oxygens_on_one_Si": 15, "O_O_bonds": 0}, "structure_from_the_learned_potentials": {"cell_angstrom": [10.5, 10.5, 29.0], "elements": "O Si O Si O O Si Si O Si O Si O O O O Si O O O O Si Si O O O Si O O O O O Si O O O O Si O O O O Si O O Si Si Si O O O Si O O Si O O O O O O Si Si O O O O O Si Si Si Si O O O O O Hf O Hf O Hf O O O O Hf O O O Hf O O O Hf Hf O O O O O Hf O O O Hf O O O O O Hf Hf Hf Hf Hf Hf O O Hf O O O O Hf Hf O Hf O O Hf O Hf O O O O Hf Hf Hf O O O O O Ge Ge O Ti O O O Ti O O O O O Ti Ge O O O Ti Ge O O O", "tags": "110001111000001110101000011001101010100010010100000011001001111111111100121211121111221212211211111221221222122112122122212212122222111122121211111111111111111111111111", "positions_angstrom": [[1.426, 8.478, 16.666], [6.726, 1.094, 10.488], [5.775, 4.204, 5.472], [0.482, 7.724, 6.116], [7.397, 4.171, 7.482], [3.169, 4.063, 9.905], [7.719, 9.018, 15.373], [1.392, 9.269, 11.775], [4.607, 0.81, 13.547], [7.151, 4.893, 6.035], [1.87, 5.605, 8.351], [2.647, 4.184, 8.361], [4.549, 8.046, 6.374], [10.038, 4.964, 7.347], [7.007, 2.4, 9.564], [7.38, 5.314, 10.156], [6.416, 6.553, 9.739], [0.224, 9.252, 5.571], [7.551, 7.744, 9.726], [6.677, 8.81, 7.486], [5.019, 8.817, 12.671], [1.114, 0.074, 6.024], [10.056, 5.0, 5.716], [2.691, 8.866, 8.277], [0.391, 0.531, 7.392], [3.323, 2.72, 12.2], [2.377, 3.588, 11.223], [0.072, 7.45, 7.691], [1.223, 1.496, 5.243], [10.057, 5.904, 9.781], [1.206, 2.764, 10.48], [8.544, 4.627, 5.211], [2.678, 10.246, 9.117], [0.797, 4.043, 5.235], [2.466, 9.864, 12.917], [3.434, 2.932, 5.527], [6.724, 10.245, 9.604], [5.918, 7.465, 7.005], [4.088, 4.281, 7.626], [10.306, 6.548, 5.234], [3.954, 6.488, 13.131], [8.363, 1.619, 7.577], [0.286, 5.98, 8.372], [9.234, 3.653, 10.821], [2.669, 10.062, 6.077], [4.754, 2.068, 12.526], [9.507, 0.617, 8.199], [7.537, 9.067, 8.832], [5.611, 6.534, 8.297], [2.092, 7.518, 6.064], [8.942, 9.605, 8.304], [4.738, 3.371, 6.43], [7.768, 0.774, 11.703], [9.789, 1.25, 9.664], [7.131, 2.637, 7.967], [1.788, 3.089, 7.489], [9.1, 6.073, 12.096], [5.706, 2.26, 7.2], [6.842, 6.506, 6.068], [5.325, 6.856, 10.892], [8.269, 8.865, 13.821], [10.196, 2.355, 10.775], [5.245, 7.197, 12.477], [1.759, 10.046, 10.397], [6.626, 6.672, 13.164], [3.464, 0.995, 8.782], [6.838, 10.39, 15.542], [5.313, 1.419, 11.173], [4.04, 9.813, 13.492], [8.918, 5.224, 10.704], [1.808, 2.898, 5.852], [3.081, 8.616, 6.711], [6.814, 2.824, 15.852], [1.924, 8.931, 23.785], [5.218, 2.482, 19.341], [5.424, 8.929, 23.78], [8.988, 9.038, 16.372], [8.887, 9.827, 18.241], [4.76, 7.283, 17.602], [3.675, 2.532, 23.347], [2.219, 7.667, 19.419], [1.735, 9.391, 18.559], [5.371, 5.272, 15.475], [1.702, 7.704, 11.619], [3.677, 4.001, 21.956], [7.176, 4.0, 21.965], [6.971, 1.643, 19.71], [1.933, 6.488, 23.729], [1.827, 5.236, 20.051], [0.174, 4.004, 21.968], [7.173, 2.527, 23.351], [5.256, 7.852, 19.964], [2.053, 2.555, 20.06], [8.923, 6.487, 23.736], [3.664, 1.283, 19.635], [0.234, 6.628, 19.516], [1.854, 5.868, 15.187], [8.892, 1.22, 14.387], [5.374, 0.052, 20.172], [1.928, 3.68, 23.776], [7.178, 1.275, 21.765], [3.841, 6.413, 19.475], [3.682, 6.529, 21.77], [0.166, 1.278, 21.77], [10.221, 1.702, 12.242], [5.427, 5.118, 22.253], [0.172, 9.25, 21.971], [7.177, 6.528, 21.774], [0.923, 3.422, 15.481], [3.673, 9.249, 21.964], [8.922, 3.679, 23.784], [2.645, 4.136, 16.032], [2.016, 6.43, 13.094], [3.675, 7.78, 23.357], [0.484, 1.924, 16.618], [0.174, 7.783, 23.364], [8.924, 5.12, 22.26], [10.307, 8.529, 19.03], [5.425, 1.236, 23.717], [7.174, 7.78, 23.361], [3.673, 1.274, 21.765], [8.577, 2.788, 19.798], [7.176, 9.247, 21.966], [5.426, 6.485, 23.73], [10.312, 1.877, 19.821], [0.172, 2.532, 23.355], [3.676, 10.178, 18.215], [5.425, 10.363, 22.247], [0.176, 6.53, 21.779], [8.922, 8.931, 23.789], [1.922, 10.367, 22.253], [5.422, 3.677, 23.777], [7.086, 6.524, 19.61], [8.911, 0.26, 20.106], [0.251, 3.365, 18.397], [8.95, 5.826, 20.037], [1.922, 1.24, 23.721], [8.922, 10.367, 22.254], [5.537, 9.238, 18.584], [1.927, 5.12, 22.254], [5.444, 5.319, 20.105], [8.92, 1.236, 23.728], [2.43, 2.543, 17.458], [2.02, 10.483, 20.204], [0.957, 7.969, 14.223], [5.6, 3.611, 14.873], [7.778, 1.38, 15.705], [1.734, 4.756, 12.143], [8.395, 6.987, 13.481], [3.96, 3.104, 15.081], [5.812, 3.163, 13.179], [0.338, 0.506, 18.286], [0.414, 6.88, 15.892], [8.957, 1.4, 17.009], [6.696, 7.797, 15.692], [1.199, 0.465, 15.494], [3.682, 9.274, 14.983], [6.966, 0.26, 18.215], [9.155, 0.376, 12.779], [6.008, 6.462, 16.613], [7.482, 8.35, 18.757], [0.275, 6.183, 17.55], [9.331, 6.437, 14.936], [1.842, 9.355, 15.085], [1.94, 3.812, 18.828], [10.378, 9.577, 12.202], [7.069, 5.744, 17.758], [3.094, 4.947, 17.952]]}, "structure_after_r2SCAN": {"cell_angstrom": [10.5, 10.5, 29.0], "elements": "O Si O Si O O Si Si O Si O Si O O O O Si O O O O Si Si O O O Si O O O O O Si O O O O Si O O O O Si O O Si Si Si O O O Si O O Si O O O O O O Si Si O O O O O Si Si Si Si O O O O O Hf O Hf O Hf O O O O Hf O O O Hf O O O Hf Hf O O O O O Hf O O O Hf O O O O O Hf Hf Hf Hf Hf Hf O O Hf O O O O Hf Hf O Hf O O Hf O Hf O O O O Hf Hf Hf O O O O O Ge Ge O Ti O O O Ti O O O O O Ti Ge O O O Ti Ge O O O", "tags": "110001111000001110101000011001101010100010010100000011001001111111111100121211121111221212211211111221221222122112122122212212122222111122121211111111111111111111111111", "positions_angstrom": [[1.048, 7.867, 16.764], [6.684, 1.078, 10.482], [5.775, 4.204, 5.472], [0.482, 7.724, 6.116], [7.397, 4.171, 7.482], [3.092, 3.976, 9.918], [7.22, 8.435, 15.39], [1.159, 8.974, 11.862], [4.352, 0.417, 13.449], [7.151, 4.893, 6.035], [1.87, 5.605, 8.351], [2.647, 4.184, 8.361], [4.549, 8.046, 6.374], [10.038, 4.964, 7.347], [6.945, 2.392, 9.563], [7.356, 5.302, 10.108], [6.376, 6.544, 9.754], [0.224, 9.252, 5.571], [7.481, 7.763, 9.764], [6.677, 8.81, 7.486], [4.835, 8.389, 12.919], [1.114, 0.074, 6.024], [10.056, 5.0, 5.716], [2.691, 8.866, 8.277], [0.391, 0.531, 7.392], [3.112, 2.38, 12.12], [2.264, 3.335, 11.142], [0.072, 7.45, 7.691], [1.223, 1.496, 5.243], [10.023, 5.913, 9.77], [1.138, 2.533, 10.321], [8.544, 4.627, 5.211], [2.578, 10.119, 9.274], [0.797, 4.043, 5.235], [2.254, 9.401, 13.033], [3.434, 2.932, 5.527], [6.733, 10.249, 9.589], [5.918, 7.465, 7.005], [4.088, 4.281, 7.626], [10.306, 6.548, 5.234], [3.647, 6.114, 13.0], [8.363, 1.619, 7.577], [0.286, 5.98, 8.372], [9.202, 3.589, 10.634], [2.669, 10.062, 6.077], [4.524, 1.725, 12.505], [9.507, 0.617, 8.199], [7.537, 9.067, 8.832], [5.611, 6.534, 8.297], [2.092, 7.518, 6.064], [8.942, 9.605, 8.304], [4.738, 3.371, 6.43], [7.715, 0.799, 11.725], [9.678, 1.108, 9.729], [7.131, 2.637, 7.967], [1.788, 3.089, 7.489], [9.032, 5.828, 12.13], [5.706, 2.26, 7.2], [6.842, 6.506, 6.068], [5.258, 6.737, 10.912], [7.877, 8.182, 13.911], [10.127, 2.284, 10.739], [5.03, 6.805, 12.524], [1.634, 9.716, 10.49], [6.316, 6.069, 13.208], [3.314, 0.927, 9.09], [6.432, 9.876, 15.371], [5.255, 1.272, 11.164], [3.806, 9.422, 13.631], [8.887, 5.166, 10.645], [1.808, 2.898, 5.852], [3.081, 8.616, 6.711], [6.325, 2.271, 15.928], [1.238, 8.247, 23.879], [4.57, 1.816, 19.47], [4.738, 8.245, 23.875], [8.416, 8.464, 16.464], [8.216, 9.151, 18.334], [4.125, 6.734, 17.631], [2.989, 1.848, 23.441], [1.541, 7.001, 19.574], [1.07, 8.716, 18.69], [4.761, 4.738, 15.565], [1.29, 7.383, 11.704], [2.991, 3.317, 22.05], [6.49, 3.316, 22.059], [6.32, 0.959, 19.795], [1.247, 5.804, 23.824], [1.148, 4.551, 20.143], [-0.512, 3.32, 22.062], [6.487, 1.843, 23.446], [4.585, 7.182, 20.043], [1.385, 1.898, 20.166], [8.237, 5.803, 23.83], [3.001, 0.634, 19.726], [-0.419, 5.937, 19.566], [1.504, 5.252, 15.17], [8.62, 0.926, 14.515], [4.718, -0.616, 20.265], [1.242, 2.996, 23.871], [6.492, 0.591, 21.86], [3.168, 5.755, 19.599], [2.996, 5.845, 21.865], [-0.52, 0.594, 21.864], [10.135, 1.797, 12.293], [4.741, 4.434, 22.347], [-0.514, 8.566, 22.065], [6.491, 5.844, 21.868], [0.396, 2.808, 15.598], [2.987, 8.565, 22.058], [8.236, 2.994, 23.879], [2.121, 3.499, 16.132], [1.715, 6.041, 13.098], [2.989, 7.096, 23.452], [-0.121, 1.292, 16.69], [-0.512, 7.099, 23.459], [8.238, 4.435, 22.355], [9.648, 7.833, 19.08], [4.739, 0.551, 23.811], [6.488, 7.096, 23.455], [2.987, 0.59, 21.859], [7.938, 2.092, 19.906], [6.49, 8.563, 22.061], [4.74, 5.801, 23.825], [9.681, 1.188, 19.904], [-0.514, 1.847, 23.449], [3.002, 9.533, 18.33], [4.739, 9.679, 22.342], [-0.51, 5.846, 21.873], [8.236, 8.246, 23.883], [1.236, 9.682, 22.348], [4.736, 2.993, 23.872], [6.414, 5.866, 19.701], [8.249, -0.421, 20.19], [-0.381, 2.684, 18.461], [8.283, 5.174, 20.103], [1.236, 0.555, 23.816], [8.236, 9.683, 22.349], [4.864, 8.587, 18.665], [1.241, 4.436, 22.349], [4.768, 4.656, 20.195], [8.234, 0.552, 23.822], [1.848, 1.878, 17.581], [1.338, 9.833, 20.308], [0.682, 7.476, 14.33], [5.086, 3.086, 15.01], [7.317, 0.856, 15.704], [1.496, 4.406, 12.086], [8.087, 6.401, 13.565], [3.478, 2.473, 15.214], [5.442, 2.818, 13.321], [-0.292, -0.167, 18.357], [0.102, 6.267, 15.937], [8.356, 0.775, 17.107], [6.142, 7.274, 15.778], [0.704, -0.143, 15.585], [3.402, 8.981, 15.146], [6.295, -0.409, 18.258], [9.107, 0.445, 12.796], [5.405, 5.944, 16.68], [6.816, 7.695, 18.864], [-0.156, 5.557, 17.589], [9.027, 5.856, 15.025], [1.545, 8.835, 15.246], [1.304, 3.142, 18.906], [10.206, 9.52, 12.322], [6.409, 5.141, 17.827], [2.48, 4.301, 18.068]]}, "run_times": ["melt and quench of 2 cells with the learned potential PET-MAD, 64 runs (168 atoms): 2,103 to 5,665 s each on 4 vCPUs (AMD EPYC, Intel Xeon).", "r²SCAN relaxation, 126 runs (168 atoms): 106 to 608 s each on 16 vCPUs (AMD EPYC, Intel Xeon).", "HSE06 single point, 4 runs (168 atoms): 455 to 755 s each on 16 vCPUs (AMD EPYC)."]}